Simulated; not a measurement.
{"formula": "C14H19N", "space_group": "P-1", "property": "Bader charges", "method": {"name": "r²SCAN+rVV10, with Bader's analysis of the density", "program": "our DFT code", "known_error": "In our tests on over 100 crystals, our DFT code's and VASP's mean charges of an element differed by 0.01 e in the median, and by about 0.3 e at most, in perchlorates, where our DFT code's match a calculation with all the electrons."}, "notes": ["Sites are numbered by element in the order of the structure's list, and are given only where an element's atoms differ by 0.05 e or more.", "A Bader charge is not an oxidation state: in a salt it's usually smaller, and in an alloy it also counts how the atoms share the space.", "Our own script averages the atoms' charges, and gives any maximum of the density on a bond between two like atoms of a non-metal or metalloid to those atoms.", "The remaining notes are on the crystal's structure and ground state.", "In a crystal of molecules, the gap in r²SCAN+rVV10 was typically 35 to 45% narrower than by G₀W₀ in our tests."], "values": {"mean_charges_e": {"C": 0.04, "H": 0.03, "N": -1.08}, "charges_of_unlike_sites_e": {"C1": 0.02, "C2": 0.05, "C3": 0.39, "C4": 0.35, "C5": 0.01, "C6": 0.01, "C7": 0.02, "C8": 0.0, "C9": -0.05, "C10": -0.02, "C11": -0.04, "C12": -0.06, "C13": -0.05, "C14": -0.06, "H1": 0.0, "H2": -0.02, "H3": -0.02, "H4": 0.37, "H5": -0.02, "H6": 0.04, "H7": -0.02, "H8": -0.01, "H9": -0.01, "H10": 0.02, "H11": -0.01, "H12": 0.07, "H13": 0.01, "H14": 0.0, "H15": 0.03, "H16": -0.01, "H17": 0.0, "H18": 0.04, "H19": 0.05}, "mean_basin_volumes_Å3": {"C": 8.9, "H": 6.4, "N": 12.3}}, "structure": {"cell": {"a": 5.813, "b": 8.795, "c": 10.46, "alpha": 84.93, "beta": 82.47, "gamma": 80.16}, "sites": [["C", "2i", 0.0179, 0.0883, 0.1444], ["C", "2i", 0.0824, 0.5856, 0.7956], ["C", "2i", 0.0958, 0.7152, 0.5645], ["C", "2i", 0.1366, 0.1514, 0.2463], ["C", "2i", 0.1632, 0.3192, 0.206], ["C", "2i", 0.2051, 0.6444, 0.8983], ["C", "2i", 0.2223, 0.8159, 0.8717], ["C", "2i", 0.2227, 0.5977, 0.6598], ["C", "2i", 0.2359, 0.6936, 0.3268], ["C", "2i", 0.2634, 0.7445, 0.4452], ["C", "2i", 0.3945, 0.717, 0.2178], ["C", "2i", 0.3881, 0.1554, 0.6558], ["C", "2i", 0.4178, 0.207, 0.7739], ["C", "2i", 0.4538, 0.82, 0.4528], ["H", "2i", 0.0036, 0.967, 0.1713], ["H", "2i", 0.0461, 0.337, 0.4665], ["H", "2i", 0.0687, 0.4641, 0.8224], ["H", "2i", 0.0974, 0.069, 0.4361], ["H", "2i", 0.1035, 0.6263, 0.993], ["H", "2i", 0.0874, 0.6361, 0.32], ["H", "2i", 0.1328, 0.0905, 0.0524], ["H", "2i", 0.2632, 0.3643, 0.2716], ["H", "2i", 0.2622, 0.3254, 0.1095], ["H", "2i", 0.2611, 0.4856, 0.6172], ["H", "2i", 0.3011, 0.8576, 0.9487], ["H", "2i", 0.2436, 0.0939, 0.6488], ["H", "2i", 0.3097, 0.081, 0.2518], ["H", "2i", 0.3396, 0.8322, 0.7825], ["H", "2i", 0.2953, 0.187, 0.859], ["H", "2i", 0.38, 0.5755, 0.9024], ["H", "2i", 0.3936, 0.63, 0.6675], ["H", "2i", 0.3697, 0.6766, 0.1263], ["H", "2i", 0.4759, 0.8608, 0.5447], ["N", "2i", 0.0031, 0.8613, 0.6248]], "relaxed_in": "r²SCAN+rVV10", "starting_structure": "a measured one from the Crystallography Open Database"}, "ground_state": {"method": "r²SCAN+rVV10", "program": "our DFT code", "energy_above_hull_meV_per_atom": 105, "magnetic_order": "none"}, "notes_on_the_results": {"notes": ["The remaining notes are on the crystal's structure and ground state.", "Its volume ends 6% smaller than in the measured structure from which it began. The calculation leaves out thermal and zero-point expansion."]}, "run_times": {"this_property": ["Our DFT code, r²SCAN+rVV10 single point with Bader charges (68 atoms, 84 k-points): 31 s on 16 vCPUs (AMD EPYC)."]}}